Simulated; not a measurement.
{"formula": "Ti4VCo5", "space_group": "P4/mmm", "property": "magnetocrystalline anisotropy and orbital moments", "method": {"name": "r²SCAN with spin–orbit coupling, in the projected form, by second variation, summed by tetrahedra", "program": "dft", "known_error": "On 20 ferromagnetic metals in our tests, given their measured structures and orders, it had the measured easy direction for 16 and the anisotropy constant within a factor of two for 10, but another order can reverse its sign. r²SCAN has no unique form for spins that can tilt. On 60 random magnets with small cells, in the DFT code but with smearing, older PAW data and coarser k-meshes, the spin–orbit part in its multicollinear form, which we trust less, differed from the projected form's by a median of 21%, and had the other sign for 6. In the projected form, second variation came within 10% of self-consistent runs for 56 of the 58 of those that had both."}, "notes": ["The anisotropy is for 0 K, and includes the dipolar energy. We haven't tested the orbital moments against measurements.", "An element's sites are numbered as they come in the structure.", "The remaining notes are on the crystal's structure and ground state.", "r²SCAN puts the magnetic metals Cr, Fe and Co too low in energy beside many of their compounds, so one that has been made can seem unstable, most of all where that element is among its competing phases.", "r²SCAN can give a metal moments that are too large, or that the real one lacks, and can choose the wrong order."], "structure": {"cell": {"a": 2.974, "c": 14.784}, "sites": [["Ti", "2g", 0, 0, 0.1951], ["Ti", "2g", 0, 0, 0.3984], ["V", "1a", 0, 0, 0], ["Co", "1d", 0.5, 0.5, 0.5], ["Co", "2h", 0.5, 0.5, 0.0967], ["Co", "2h", 0.5, 0.5, 0.2974]], "relaxed_in": "r²SCAN", "starting_structure": "a calculated one from the Alexandria database"}, "values": {"anisotropy_constant_MJ_per_m3": -0.093, "anisotropy_energy_meV_per_magnetic_atom": -0.013, "easy_plane_at_right_angles_to": "c", "direction_is_clear_of_the_k_point_error": true, "field_that_turns_it_out_of_the_plane_T": 0.47, "spin_magnetisation_T": 0.5, "orbital_moments_μB": {"spins along c": {"Ti1": -0.012, "Ti2": -0.012, "V": 0.005, "Co1": 0.043, "Co2": 0.043, "Co3": 0.042}, "spins along a": {"Ti1": -0.011, "Ti2": -0.012, "V": -0.001, "Co1": 0.043, "Co2": 0.044, "Co3": 0.042}}}, "ground_state": {"method": "r²SCAN", "program": "dft", "energy_above_hull_meV_per_atom": 3, "magnetic_order": "ferromagnetic"}, "notes_on_the_results": {"notes": ["Spin–orbit coupling is added to the collinear state by second variation. In r²SCAN the spin moments within atomic spheres are Ti1 −0.27, Ti2 −0.30, V 0.74, Co1 1.41, Co2 1.48, Co3 1.38 μB. The magnetic atoms are taken to be those of V, Co1, Co2 and Co3.", "The spins lie in the plane at right angles to c. Along c they cost 0.0127 meV per magnetic atom more, so K = −0.093 MJ/m³, to within about 0.003 from the k-points and how they are summed.", "In meV per magnetic atom, the energy along a less that along c is made of −0.0088 from spin–orbit coupling in second variation with smearing, −0.0002 from removing the smearing and −0.0037 from the dipolar fields between the atoms (without a sample's shape). Half the change in each element's spin–orbit energy is Ti −0.0005, V −0.0048, Co −0.0034. That splits what two elements cause together equally between them, and would add up to the first part if second order were exact.", "Orbital moments are means over a site's atoms, projected on orthogonalised (Löwdin) atomic orbitals, in second variation, and positive where parallel to the atom's spin.", "As a magnet it has no easy axis, and so no magnetic hardness.", "The dipolar part is summed over the spin density of the run without spin–orbit coupling. It leaves out each atom's field on itself, taking an atom to be all the points that lie nearest to it.", "In its projected form, r²SCAN sees the spin density only along the direction that is being tested, so a tilt of the spins away from that direction has no exchange field.", "The finest k-mesh has 4,056 points. The directions' energies are summed on it by tetrahedra, which have no smearing but converge more slowly with the k-mesh. The density, the spin and orbital moments and the elements' shares have a Gaussian smearing of 0.1 eV. The PAW data and the cutoff, of 561 eV, are the defaults of the DFT code."]}, "run_times": {"this_property": ["r²SCAN single point (10 atoms, 507 k-points, spin-polarised): 38 s on 4 vCPUs (Intel Xeon).", "NumPy and SciPy, dipolar sum over the spin density: 8 s on 4 vCPUs (Intel Xeon).", "r²SCAN single point with force-theorem magnetic anisotropy, continued from the converged state (10 atoms, 507 k-points, 4,056-point k-mesh for the non-self-consistent bands, spin-polarised): 7.4 min on 4 vCPUs (Intel Xeon).", "Together these used 33 vCPU-minutes."]}}